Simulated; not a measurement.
{"formula": "BaCuAgAs2", "space_group": "I-4m2", "property": "orbital make-up of the electronic states", "method": {"name": "r²SCAN, with Löwdin's projections of the states", "program": "our DFT code", "known_error": "In our tests on 61 crystals, our DFT code and VASP agreed within 0.05 eV on a centre and 1 point on a share nine times in ten, but another choice of orbitals often changes a share by 10 to 60% of itself, and typically moves a centre by 0.1 eV, or by 0.3 for an early metal's d and 0.7 for a metal's p."}, "notes": ["Our DFT code projects the states on free atoms' orbitals, made orthogonal by Löwdin's method, and our own script averages over energy, so counts and shares are approximate.", "A shell's centre is the mean energy of the middle 80% of its filled states, over all its element's atoms, and its marks are the means around their 10% and 90% points. Its count includes its share of the bonds, so a formally empty shell has one too.", "Energies are from the Fermi level, and states are counted down to −12 eV, or −17 for Ba 5p, As 4s and As 4p. A shell may have gaps between its marks, so its centre is a mean and needn't be a level. Weight in a distant band can pull a mark far out, and the centre too.", "Densities of states are of both spins, and are converged to about 5%, except beside narrow peaks and in dips. Those at the Fermi level are averaged over about 0.1 eV, so beside a steep edge they take in its tail.", "The rest of the states lies in shells that aren't named, such as most elements' outer s, or in no orbital, as between the atoms. Most metals' empty p shells aren't projected on, so their neighbours' counts and shares take in part of that weight.", "The empty d shell of Ba is projected on for the shares, and not for the counts.", "The d shell of Ba is wide enough to take in part of the neighbours' states, so its weight at the Fermi level can be too high.", "These states are calculated without spin–orbit coupling, which would split Ba 5p."], "values": {"filled_shells": {"Ba 5p": {"electrons_per_atom": 6.0, "centre_eV": -13.84, "lower_mark_eV": -14.2, "upper_mark_eV": -12.7}, "Cu 3d": {"electrons_per_atom": 9.8, "centre_eV": -2.87, "lower_mark_eV": -3.7, "upper_mark_eV": -1.9}, "Ag 4d": {"electrons_per_atom": 9.8, "centre_eV": -5.33, "lower_mark_eV": -5.9, "upper_mark_eV": -3.6}, "As 4s": {"electrons_per_atom": 1.8, "centre_eV": -11.22, "lower_mark_eV": -12.9, "upper_mark_eV": -6.3}, "As 4p": {"electrons_per_atom": 4.2, "centre_eV": -3.33, "lower_mark_eV": -6.2, "upper_mark_eV": -0.9}}, "states_at_the_fermi_level_per_eV_per_atom": 0.32, "mean_states_per_eV_per_atom_in_ranges_from_the_fermi_level": {"−1.5 to 0 eV": 0.33, "−0.3 to 0 eV": 0.24, "0 to 0.3 eV": 0.42, "0 to 1.5 eV": 0.28}, "shares_at_the_fermi_level_percent": {"As 4p": 58, "Ba 5d": 16, "As 4s": 6, "Cu 3d": 6, "Ag 4d": 4, "the rest": 10}, "states_at_the_fermi_level_per_eV_per_atom_of_its_element": {"Ba 5d": 0.25, "Cu 3d": 0.094, "Ag 4d": 0.062, "As 4s": 0.051, "As 4p": 0.47}}, "structure": {"cell": {"a": 4.482, "c": 10.948}, "sites": [["Ba", "2a", 0, 0, 0], ["Cu", "2c", 0, 0.5, 0.25], ["Ag", "2d", 0, 0.5, 0.75], ["As", "4e", 0, 0, 0.3762]], "relaxed_in": "r²SCAN", "starting_structure": "a calculated one from the Alexandria database"}, "ground_state": {"method": "r²SCAN", "program": "our DFT code", "energy_above_hull_meV_per_atom": 69, "magnetic_order": "none"}, "notes_on_the_results": {"notes": ["Within 1.5 eV of the Fermi level the density of states, per eV and atom and averaged over about 0.1 eV, is highest (0.57) at the lower end of that range. Within 1.5 eV of the Fermi level it is lowest (0.16) at +1.45 eV."]}, "run_times": {"this_property": ["Our DFT code, r²SCAN single point with density of states, 2 runs (5 atoms, 9×9×9 k-mesh, 16×16×16 k-mesh for the density of states): 57 to 68 s each on 4 vCPUs (AMD EPYC).", "Of these, the runs added for the analysis of the shells (methods run: r²SCAN) used 3.8 vCPU-minutes.", "Of these, the runs added for the analysis of the Fermi level (methods run: r²SCAN) used 4.5 vCPU-minutes.", "A calculation may also rest on runs that weren't added for it."]}}